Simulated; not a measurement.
{"formula": "Rh2WGa", "space_group": "P4/mmm", "property": "optical response and colour of a metal", "method": {"name": "r²SCAN", "program": "dft", "known_error": "In our tests on 21 metals, its reflectance near 633 nm missed the measured one by 4 percentage points in the median, but by 19 to 28 in copper, TiN and AuAl₂, and in an earlier test by 38 in VN."}, "notes": ["The spectrum is that of independent particles, without local fields or spin–orbit coupling. The free electrons' damping isn't calculated, but taken as 0.1 eV. The transitions between bands are smeared by 0.1 eV, and their lifetimes, which would smooth peaks and dips, are left out.", "A reflectance is a flat surface's at normal incidence, and the colour is that of its mirror reflection in daylight. They and ε are means over polarisations. The film is free-standing and has that mean ε, and the sunlight is AM1.5G. The sphere is far smaller than the wavelength, and a value for a range is a mean over photon energy.", "The lowest plasmon is taken as the first energy at which ε₁ rises through zero with an ε₂ under 2, or under 5 if that zero is sharp. The strongest peak of energy loss can lie far higher. Over 8 eV ε₁ often grazes zero, so the plasmon can be many eV wide, and another zero could have counted. Its energy hasn't been tested against measurement."], "structure": {"cell": {"a": 2.815, "c": 7.086}, "sites": [["Rh", "2g", 0, 0, 0.2645], ["W", "1c", 0.5, 0.5, 0], ["Ga", "1d", 0.5, 0.5, 0.5]], "relaxed_in": "r²SCAN", "starting_structure": "a calculated one from the Alexandria database"}, "values": {"unscreened_plasma_energy_of_free_electrons_eV": 5.48, "polarisation_of_plasmon_and_onset": "none, as they are those of the mean ε", "lowest_plasmon_eV": 13.67, "interband_onset_eV": null, "reflectance_percent": {"450 nm": 56, "550 nm": 58, "633 nm": 59, "650 nm": 59}, "permittivity_at_633_nm": {"ε1": 2.5, "ε2": 29}, "interband_ε2": {"0.5 eV": 19, "0.75 eV": 26, "1 eV": 31, "1.25 eV": 32, "1.5 eV": 33, "2 eV": 28, "3 eV": 20, "5 eV": 12}, "colour_CIELAB": {"L*": 80, "a*": 1, "b*": 1, "C*": 1}, "sunlight_absorbed_by_an_opaque_piece_percent": 40, "daylight_through_a_10_nm_film_percent": 16, "width_of_hyperbolic_range_eV": 0.0, "absorption_of_a_small_sphere_in_water_um2_per_um3": {"400 to 700 nm": 11, "700 to 1350 nm": 3.9}, "mean_interband_ε2_from_800_to_2500_nm": 29}, "ground_state": {"method": "r²SCAN", "program": "dft", "energy_above_hull_meV_per_atom": 15, "magnetic_order": "none"}, "notes_on_the_results": {"notes": ["The free electrons' plasma energy is 5.48 eV (5.4 across c and 5.6 along c). The mean ε₁ first rises through zero at 0.89 eV, but with an ε₂ of 33 that is too damped to count as a plasmon. The lowest zero that is sharp, or has little loss, is the plasmon at 13.67 eV.", "Up to 8 eV, the mean ε₂ of the transitions between bands has a local peak of 33 at 1.6 eV. It is already over 1 at 0.3 eV, the lowest energy that is looked at, so no onset is given. A clear window, in which it stays under 1 just above the plasmon, is looked for only where the plasmon lies under 5 eV.", "At 633 nm, by axis, ε is 5.7 + 30i across c and −4.0 + 28i along c. Depending on the polarisation, it reflects 57% across c and 61% along c, a contrast of 4 points.", "The absorption of a small sphere of it in water has no strong, clear peak between 0.5 and 5 eV, but rises to 45 μm² per μm³ by 5 eV. The sphere's plasmon needs ε₁ near −3.5 and a small ε₂.", "From 2.92 eV to 3.85 eV, ε₁ is negative for one polarisation and positive for another, and that is the widest of several such stretches. But to count as hyperbolic it has to be larger in size than ε₂ in both, and no such range is 0.05 eV wide. Within that stretch it comes nearest at 3.46 eV, where ε is −5.2 + 17i across c and 5.3 + 18i along c."]}, "run_times": {"this_property": ["r²SCAN single point with independent-particle optics (4 atoms, 1,014 k-points, 507-point k-mesh for the optics, 66 bands, k·p interpolation between the k-points): 41 s on 4 vCPUs (AMD EPYC)."]}}